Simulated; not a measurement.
{"formula": "MnSi(BO3)2", "space_group": "R-3", "property": "magnetocrystalline anisotropy and orbital moments", "method": {"name": "r²SCAN with spin–orbit coupling, in the projected form, by second variation", "program": "dft", "known_error": "On insulators with first-row d³ or high-spin d⁵ ions in our tests, it missed the measured anisotropy by up to 0.35 meV per magnetic atom. On eight of those in the DFT code, second variation missed by up to 0.13 meV, which was half of that crystal's measured value, and gave the wrong sign for one with a tiny anisotropy. r²SCAN has no unique form for spins that can tilt. On 60 random magnets with small cells, in the DFT code but with older PAW data and coarser k-meshes, the spin–orbit part in its multicollinear form, which we trust less, differed from the projected form's by a median of 21%, and had the other sign for 6. In the projected form, second variation came within 10% of self-consistent runs for 56 of the 58 of those that had both."}, "notes": ["Spin–orbit coupling is added to the collinear state by second variation. In r²SCAN the spin moments within atomic spheres are Mn ±4.33 μB. This calculation leaves out the U, so its moments and gap differ from the ground state's. Without spin–orbit coupling, and on a rough k-mesh, the gap is about 4.0 eV.", "The anisotropy is for 0 K, and includes the dipolar energy.", "The remaining notes are on the crystal's structure and ground state.", "In our tests on oxides of divalent Mn or Ni, the gap in r²SCAN with a U was mostly too narrow, by up to 1.8 eV.", "r²SCAN+U can choose the wrong magnetic order, or give one to a crystal that really has none."], "caution": "Some of these results are doubtful; see the notes after them.", "values": {"anisotropy_constant_MJ_per_m3": 0.018, "anisotropy_energy_meV_per_magnetic_atom": 0.0098, "easy_axis": "[−0.02 1 0.03]", "hard_axis": "[1 0.50 0.05]", "direction_is_clear_of_the_known_error": false}, "structure": {"cell": {"a": 4.546, "c": 14.534}, "sites": [["Mn", "3a", 0, 0, 0], ["Si", "3b", 0, 0, 0.5], ["B", "6c", 0, 0, 0.2357], ["O", "18f", 0.0106, 0.3901, 0.9053]], "relaxed_in": "r²SCAN+U (U = 1.7 eV on Mn)", "starting_structure": "a calculated one from the Open Quantum Materials Database"}, "ground_state": {"method": "r²SCAN+U", "program": "dft", "energy_above_hull_meV_per_atom": 59, "magnetic_order": "antiferromagnetic"}, "notes_on_the_results": {"notes": ["In the calculated order, spins are opposed in 2/3 of the Mn–Mn pairs at 4.55 Å and in 1/3 at 5.51 Å. The real crystal's pattern can be another.", "The easiest direction comes out as [−0.02 1 0.03]. Spins along [−0.73 −0.67 1] cost 0.0098 meV per magnetic atom more, and along [1 0.50 0.05], the hardest, 0.0816. The barrier between the first two is K = 0.0181 MJ/m³. K is less than semilocal functionals usually miss by in an insulator, so which direction is easier isn't settled. The order has less symmetry than the crystal, and this is for the domain whose spins are reversed by the shortest step along [110] and kept by that along b.", "In meV per magnetic atom, the energy along [−0.73 −0.67 1] less that along [−0.02 1 0.03] is made of +0.0027 from spin–orbit coupling in second variation and +0.0071 from the dipolar fields between the atoms (without a sample's shape). Half the change in each element's spin–orbit energy is Mn −0.0025, Si +0.0001, B +0.0001, O +0.0045. That splits what two elements cause together equally between them, and would add up to the first part if second order were exact.", "Orbital moments projected on orthogonalised (Löwdin) atomic orbitals are all under 0.002 μB.", "The dipolar part is summed over the spin density of the run without spin–orbit coupling. It leaves out each atom's field on itself, taking an atom to be all the points that lie nearest to it. With touching spheres as the atoms, it would be +0.0117 meV per magnetic atom, in place of +0.0071.", "In its projected form, r²SCAN sees the spin density only along the direction that is being tested, so a tilt of the spins away from that direction has no exchange field.", "The finest k-mesh has 480 points, with a smearing of 0.05 eV. The directions are compared by their free energies at that smearing. The PAW data and the cutoff, of 594 eV, are the defaults of the DFT code."]}, "run_times": {"this_property": ["r²SCAN single point (20 atoms, 60 k-points, spin-polarised): 35 s on 4 vCPUs (Intel Xeon).", "NumPy and SciPy, dipolar sum over the spin density: 19 s on 4 vCPUs (Intel Xeon).", "r²SCAN single point with force-theorem magnetic anisotropy, continued from the converged state (20 atoms, 60 k-points, 480-point k-mesh for the non-self-consistent bands, spin-polarised): 8.7 min on 4 vCPUs (Intel Xeon).", "Together these used 38 vCPU-minutes."]}}